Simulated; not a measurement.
{"formula": "Ba5MgZn4", "space_group": "P4/mmm", "property": "electric field gradients and quadrupole couplings", "method": {"name": "r²SCAN", "program": "dft", "known_error": "In our tests on 74 crystals, 83 quadrupole couplings of various elements lay typically 10% from the measured ones, and within 25% four times in five, though small ones can be far off."}, "caution": "Some of these results are doubtful; see the notes after them.", "values": {"sites": null}, "structure": {"cell": {"a": 4.106, "c": 20.998}, "sites": [["Ba", "1a", 0, 0, 0], ["Ba", "2g", 0, 0, 0.1938], ["Ba", "2g", 0, 0, 0.3852], ["Mg", "1d", 0.5, 0.5, 0.5], ["Zn", "2h", 0.5, 0.5, 0.0961], ["Zn", "2h", 0.5, 0.5, 0.2921]], "relaxed_in": "r²SCAN", "starting_structure": "a calculated one from the Alexandria database"}, "ground_state": {"method": "r²SCAN", "program": "dft", "energy_above_hull_meV_per_atom": 34, "magnetic_order": "none"}, "notes_on_the_results": {"notes": ["The gradients are for atoms at rest. Vzz is the tensor's principal value of largest size, in 10²¹ V/m², and η its asymmetry. C_Q is the size of eQVzz/h, for ⁶⁷Zn, which has spin 5/2 and Q = +122 mb (Stone, IAEA, INDC(NDS)-0833, 2021). A site's number counts its element's sites in the structure's order. None is given as a value, since a gradient at Zn didn't settle.", "The gradient at Zn1 didn't settle, since its Vzz of about −0.05 changes by 0.13 on a coarser mesh of k-points.", "At Zn2, Vzz = +0.154 along c and η = 0, so ⁶⁷Zn has C_Q = 0.453 MHz and its highest NQR line at 0.136 MHz. A coarser mesh of k-points changes it by 11%.", "Vzz at other sites: Ba1 +0.57, Ba2 +0.63, Ba3 −1.88, Mg −0.06.", "At another element's site that isn't called unsure, a coarser mesh of k-points may change the gradient by up to a quarter, or by 0.04 × 10²¹ V/m² where it is small."]}, "run_times": {"this_property": ["r²SCAN single point with electric field gradients, 2 runs (10 atoms): 11 s (512 k-points) and 19 s (1,176 k-points) on 16 vCPUs (AMD EPYC)."]}}